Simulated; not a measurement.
{"formula": "K2BeSe2", "space_group": "Ibam", "property": "refractive index and optical absorption", "method": {"name": "r²SCAN+rVV10 by independent particles, moved to HSE06's gap, without excitons, local fields, phonons or spin–orbit coupling", "program": "dft", "known_error": "In our tests on 54 crystals with direct gaps over 1.2 eV, it missed the refractive index measured below the gap by 3% on average, while Abbe numbers were about a quarter too high, and absorption near the edge was often only half the measured."}, "notes": ["The onsets share the error of HSE06's gap. In our tests on 150 semiconductors to which it gave 1 to 4 eV, HSE06 missed the measured gap by 0.3 eV on average, and was up to about 1 eV too narrow in ionic ones.", "The remaining notes are on the crystal's structure and ground state.", "The gap in r²SCAN+rVV10 is typically 20 to 30% too narrow, by our tests."], "values": {"refractive_index_at_long_wavelengths": 2.01, "electronic_permittivity": 4.05, "refractive_index_at_589_nm": 2.09, "refractive_index_at_589_nm_by_polarisation": {"along a": 2.06, "along b": 2.07, "along c": 2.13}, "birefringence_at_long_wavelengths": 0.068, "birefringence_at_589_nm": 0.076, "abbe_number": 19, "onset_of_direct_absorption_at_1_per_μm_eV": 4.04, "onset_above_band_gap_eV": 0.27, "onset_of_direct_absorption_at_10_per_μm_eV": 4.58, "direct_absorption_at_589_nm_per_μm": 0, "efficiency_of_an_ideal_solar_cell_0.5_μm_thick_by_direct_absorption_percent": 0.0}, "structure": {"cell": {"a": 6.723, "b": 12.859, "c": 6.053}, "sites": [["K", "8j", 0.1708, 0.355, 0], ["Be", "4a", 0, 0, 0.25], ["Se", "8j", 0.1755, 0.0976, 0]], "relaxed_in": "r²SCAN+rVV10", "starting_structure": "a calculated one, made by putting other elements into a structure from the Materials Project or the Crystallography Open Database and relaxing it with the learned potential PET-OMat"}, "ground_state": {"method": "r²SCAN+rVV10", "program": "dft", "energy_above_hull_meV_per_atom": 0, "magnetic_order": "none"}, "notes_on_the_results": {"notes": ["Every transition is moved up by 0.46 eV, which makes the least direct gap 3.98 eV, as in HSE06. The band gap in HSE06 is 3.77 eV, and without phonons nothing is absorbed between the two.", "The transition across r²SCAN+rVV10's least direct gap, at Γ, is allowed: its Kane energy 2|p|²/m is 3.12 eV, as a mean over polarisations (9.3 along a, 0.00 along b and 0.00 along c). That is summed over the 2 transitions within about 0.03 eV of the lowest. Another strong transition lies only 0.08 eV higher, and isn't counted.", "Some polarisation reaches 1 per μm at 4.02 eV, and at 4.11 eV all of them do, a spread of 0.09 eV. By axis, it is first reached at 4.02 eV along a, 4.03 eV along b and 4.11 eV along c.", "Up to 11 eV, the mean ε₂, smoothed by 0.1 eV, has peaks of 7.1 at 6.0 eV and 6.7 at 7.4 eV."]}, "run_times": {"this_property": ["HSE06 single point with band energies (10 atoms, 3×3×3 k-mesh, bands at 7 k-points): 14 s on 16 vCPUs (Intel Xeon 6975P-C).", "r²SCAN+rVV10 single point with independent-particle optics (10 atoms, 72 k-points, 36-point k-mesh for the optics, 100 bands, k·p interpolation between the k-points): 50 s on 4 vCPUs (Intel Xeon).", "r²SCAN+rVV10 single point with independent-particle optics (10 atoms, 72 k-points, 1 k-point for the optics, 24 empty bands): 33 s on 4 vCPUs (Intel Xeon).", "Together these used 9.3 vCPU-minutes."]}}